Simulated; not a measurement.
{"formula": "Sr2GeO4", "space_group": "Fddd", "property": "doping limits", "method": {"name": "r²SCAN supercells of the charged native defects, at one k-point, corrected for their size, and set against HSE06's band edges", "program": "VASP 6.6.1, with our DFT code for the band edges and the permittivity, and pydefect 0.10.1 for the correction", "known_error": "Where two crystals' limits differed by 0.75 eV or more, the one with the lower value had reached the higher measured carrier density in 26 of 26 p-type pairs, mostly against three oxides, and 36 of 47 n-type ones, and in wide gaps the limits can be too hopeful by 0.7 eV or more."}, "notes": ["The limits are from vacancies of Sr, Ge and O; the vacancy of a whole GeO₄ ion; interstitial Sr, Ge and O; the antisites O on Sr, O on Ge, Sr on O, Ge on O and Ge on Sr. Net charges are in brackets, with any spin. With its electrons paired, each is taken at its usual charges, or, if it has none, at growing charges of both signs, up to one that is too great for it, and beyond 4 only as far as its ions' full charges lead. Unpaired electrons are tried where one of those states has a level for them. A listed state needn't be the defect's stable one anywhere in the gap, and at a high charge may include carriers that the host traps beside it. No molecular ion was calculated as an interstitial. The supercell has 56 atoms, and its images lie 10.5 Å apart. There, at one mean-value k-point, away from Γ, VASP relaxed 69 defect structures with PBEsol, and then, with r²SCAN, each defect's best at each charge that it held. A relaxation stops, often at its first step in the second functional, once it is predicted to gain under 4 meV more in the first or 8 meV in the second, and that gain is counted. One that runs out of steps may have up to 50 meV left. The size correction (after Kumagai and Oba) uses a static permittivity of 7.5 to 9.4 by axis.", "A limit is the Fermi level at which the first of these native defects costs nothing, and says nothing of whether a dopant dissolves or is shallow.", "The remaining notes are on the crystal's structure and ground state.", "The gap in r²SCAN is typically 20 to 30% too narrow, by our tests."], "caution": "Some of these results are doubtful; see the notes after them.", "values": {"host_band_gap_eV": 5.23, "p_type_limit_above_valence_band_eV": 0.88, "n_type_limit_below_conduction_band_eV": 0.29, "growth_for_these_limits": "the best for each doping"}, "structure": {"origin_choice": 2, "cell": {"a": 6.574, "b": 10.463, "c": 13.05}, "sites": [["Sr", "16f", 0.125, 0.439, 0.125], ["Ge", "8a", 0.125, 0.125, 0.125], ["O", "32h", 0.0327, 0.2689, 0.4441]], "relaxed_in": "r²SCAN", "starting_structure": "a calculated one from the Alexandria database"}, "ground_state": {"method": "r²SCAN", "program": "our DFT code", "energy_above_hull_meV_per_atom": 22, "magnetic_order": "none"}, "notes_on_the_results": {"notes": ["Aligned by the mean electrostatic potential, HSE06's valence-band top lies 0.80 eV below r²SCAN's, and its conduction-band bottom 0.27 eV above r²SCAN's, whose gap is 4.17 eV with the supercell's settings. The chemical potentials are bounded by the crystal's competing phases, calculated in our DFT code with r²SCAN at 0 K, and by O₂ at 1000 K and 1 bar, with free energies from CODATA and the NIST-JANAF tables. Any lower form of its own formula is ignored.", "p-type limit: 0.88 eV, counted from the valence-band top into the gap. With the Fermi level there, the O vacancy (2+) costs nothing. This is in the growth that favours p-type doping most, with chemical potentials, counted from the elements at 0 K, of −4.95 eV for Sr, −4.77 eV for Ge and −1.10 eV for O, in equilibrium with O₂ gas at 1000 K and 1 bar and solid Sr₃GeO₅ from the Materials Project.", "In that growth, with the Fermi level at the valence-band top, the formation energies, in the order in which the donors would pin it, are −1.75 eV for the O vacancy (2+), −2.36 eV for the GeO₄ vacancy (4+), −1.27 eV for Sr on O (4+), −0.24 eV for the GeO₄ vacancy (3+, spin 1/2), 0.29 eV for interstitial Sr (2+), 0.60 eV for interstitial Ge (4+), 0.34 eV for Ge on Sr (2+), 1.48 eV for Ge on O (4+), 2.05 eV for Ge on O (5+, spin 1/2), 1.31 eV for Sr on O (3+, spin 1/2), 1.60 eV for interstitial Ge (3+, spin 1/2), 3.29 eV for Ge on O (3+, spin 1/2), 2.34 eV for interstitial Ge (2+), 3.83 eV for Sr on O (2+), 2.09 eV for the O vacancy (+, spin 1/2), 4.83 eV for Ge on O (2+), 5.20 eV for O on Ge (2+), 3.02 eV for Ge on Sr (+, spin 1/2), 4.60 eV for O on Ge (+, spin 1/2), 6.12 eV for interstitial Ge (+, spin 1/2) and 7.80 eV for Ge on O (+, spin 1/2). Where a defect costs more at a greater charge, by these energies it never takes that charge with the Fermi level in the gap. For Ge on O (6+) there is only a rough estimate from PBEsol, by which it would pin the Fermi level later. Around the O vacancy (2+), one Ge atom nearby moves 1.0 Å away from the site, and then has 4 O at 1.75 to 1.92 Å.", "n-type limit: 0.29 eV, counted from the conduction-band bottom into the gap. With the Fermi level there, the Sr vacancy (2−) costs nothing. This is in the growth that favours n-type doping most, with chemical potentials, counted from the elements at 0 K, of −2.57 eV for Sr, 0.00 eV for Ge and −3.48 eV for O, in equilibrium with elemental Ge and solid Sr₃GeO₅ from the Materials Project.", "In that growth, with the Fermi level at the conduction-band bottom, the formation energies, in the order in which the acceptors would pin it, are −0.58 eV for the Sr vacancy (2−), 1.07 eV for O on Sr (4−), 0.65 eV for interstitial O (2−), 2.01 eV for O on Sr (3−, spin 1/2), 3.23 eV for the Ge vacancy (4−), 2.59 eV for Ge on O (2−), 4.68 eV for the Ge vacancy (3−, spin 1/2), 6.26 eV for O on Ge (4−), 3.65 eV for O on Sr (2−), 2.01 eV for interstitial O (−, spin 1/2), 7.31 eV for O on Ge (3−, spin 1/2), 3.01 eV for Ge on O (−, spin 1/2), 4.00 eV for the Sr vacancy (−, spin 1/2), 8.50 eV for O on Ge (2−), 6.84 eV for O on Sr (−, spin 1/2) and 10.65 eV for O on Ge (−, spin 1/2). For O on Ge (6−), Sr on O (2−) and Ge on O (4−) there is only a rough estimate from PBEsol, by which each would pin the Fermi level later. Around the Sr vacancy (2−), its 6 nearest O (at first 2.48 to 2.57 Å away) move by 0.1 to 0.5 Å outwards.", "HSE06 often falls short in a gap this wide. DD-RSH-CAM, a hybrid whose exact exchange follows the crystal's screening in r²SCAN, puts the band edges 7.3 eV apart, by our DFT code and without spin–orbit coupling. In oxides that is often 0.5 eV or more too wide. With its edges in place of HSE06's, the same defects would give a p-type limit of 2.37 eV and an n-type limit of 0.87 eV. In our tests on four oxides and nitrides, published n-type limits lay within about 0.2 eV of DD-RSH-CAM's, and three p-type ones between the two hybrids'.", "The GeO₄ vacancy (5+), O on Sr (2+), O on Sr (+), O on Ge (4+) and O on Ge (3+) are left out, since each doesn't hold that charge here, and takes electrons from the valence band or from distant atoms. Sr on O (4−) is left out, since it doesn't hold that charge here, and gives electrons to the conduction band or to distant atoms. Whether a defect holds a charge was tested only in PBEsol or r²SCAN, so a state that is left out might be held with the Fermi level between r²SCAN's band edge and HSE06's. A hole or an electron in a wide orbital that is made of a band's own states is taken to move with that band's edge from r²SCAN to HSE06. The formation energies above include that change, which is 0.80 eV for the Sr vacancy (−, spin 1/2).", "The remaining notes are on the crystal's structure and ground state.", "The crystal lies 22 meV per atom above another structure of this formula, one from the Materials Project in space group Pna2_1."]}, "run_times": {"this_property": ["Our DFT code, r²SCAN single point (14 atoms, 45 k-points): 10 s on 4 vCPUs (AMD EPYC).", "Our DFT code, HSE06 single point with band energies (14 atoms, 3×3×3 k-mesh, bands at 2 k-points): 27 s on 16 vCPUs (AMD EPYC).", "Our DFT code, r²SCAN single point with band energies (14 atoms, 5×5×5 k-mesh, bands at 4 k-points): 11 s on 4 vCPUs (AMD EPYC).", "Our DFT code, r²SCAN DFPT Γ-point phonons, permittivity and Born charges with their ground state (14 atoms, 45 k-points, further k-points of its own for the field's response): 28 s on 16 vCPUs (AMD EPYC).", "pydefect, finite-size charge corrections, 106 runs: 2 to 3 s each on 4 vCPUs (AMD EPYC), summing to 4.3 min.", "Our DFT code, r²SCAN DFPT permittivity and Born charges with their ground state (14 atoms, 45 k-points, further k-points of its own for the field's response): 12 s on 16 vCPUs (AMD EPYC).", "Our DFT code, RPA@r²SCAN dielectric matrix at one q-point with its ground state (14 atoms, 3 k-points, 936 empty bands, 150 eV screening cutoff): 23 s on 16 vCPUs (AMD EPYC).", "Our DFT code, DD-RSH-CAM single point (14 atoms, 3×3×3 k-mesh): 24 s on 16 vCPUs (AMD EPYC).", "Our DFT code, DD-RSH-CAM's screened stand-in single point with band energies (14 atoms, 3×3×3 k-mesh, bands at 2 k-points): 45 s on 16 vCPUs (AMD EPYC).", "Its runs, timed or not, include those on the perfect crystal, and any on an element, but not those behind its hull of competing phases."]}}